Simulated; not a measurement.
{"formula": "Sc5PdPt2", "space_group": "Pbam", "property": "optical response and colour of a metal", "method": {"name": "r²SCAN", "program": "dft", "known_error": "In our tests on 21 metals, its reflectance near 633 nm missed the measured one by 4 percentage points in the median, but by 19 to 28 in copper, TiN and AuAl₂, and in an earlier test by 38 in VN."}, "notes": ["The spectrum is that of independent particles, without local fields or spin–orbit coupling. The free electrons' damping isn't calculated, but taken as 0.1 eV. The transitions between bands are smeared by 0.1 eV, and their lifetimes, which would smooth peaks and dips, are left out.", "A reflectance is a flat surface's at normal incidence, and the colour is that of its mirror reflection in daylight. They and ε are means over polarisations. The film is free-standing and has that mean ε, and the sunlight is AM1.5G. The sphere is far smaller than the wavelength, and a value for a range is a mean over photon energy. The dip is the lowest clear local minimum from 390 to 750 nm, and its place is only rough.", "The lowest plasmon is taken as the first energy at which ε₁ rises through zero with an ε₂ under 2, or under 5 if that zero is sharp. The strongest peak of energy loss can lie far higher. Over 8 eV ε₁ often grazes zero, so the plasmon can be many eV wide, and another zero could have counted. Its energy hasn't been tested against measurement."], "values": {"unscreened_plasma_energy_of_free_electrons_eV": 2.47, "least_unscreened_plasma_energy_over_polarisations_eV": 2.15, "polarisation_of_plasmon_and_onset": "along c", "lowest_plasmon_eV": 12.0, "interband_onset_eV": null, "reflectance_percent": {"450 nm": 35, "550 nm": 47, "633 nm": 52, "650 nm": 53}, "permittivity_at_633_nm": {"ε1": -2.6, "ε2": 14}, "dip_in_reflectance": {"wavelength_nm": 440, "reflectance_percent": 35}, "interband_ε2": {"0.5 eV": 64, "0.75 eV": 40, "1 eV": 34, "1.25 eV": 30, "1.5 eV": 24, "2 eV": 14, "3 eV": 9.8, "5 eV": 9.3}, "plasmonic_quality_−ε1/ε2_at_633_nm": 0.19, "colour_CIELAB": {"L*": 74, "a*": 3, "b*": 13, "C*": 13}, "sunlight_absorbed_by_an_opaque_piece_percent": 46, "daylight_through_a_10_nm_film_percent": 37, "width_of_hyperbolic_range_eV": 0.0, "absorption_of_a_small_sphere_in_water_um2_per_um3": {"400 to 700 nm": 20, "700 to 1350 nm": 5.8}, "mean_interband_ε2_from_800_to_2500_nm": 36}, "structure": {"cell": {"a": 6.274, "b": 10.996, "c": 4.557}, "sites": [["Sc", "2a", 0, 0, 0], ["Sc", "4g", 0.1595, 0.2821, 0], ["Sc", "4h", 0.1815, 0.6013, 0.5], ["Pd", "2c", 0, 0.5, 0], ["Pt", "4h", 0.0894, 0.8502, 0.5]], "relaxed_in": "r²SCAN", "starting_structure": "a calculated one from the Alexandria database"}, "ground_state": {"method": "r²SCAN", "program": "dft", "energy_above_hull_meV_per_atom": 79, "magnetic_order": "none"}, "notes_on_the_results": {"notes": ["The free electrons' plasma energy is 2.47 eV (2.1 along a, 2.5 along b and 2.7 along c). The plasmon is given for light polarised along c, where the crystal conducts best. That polarisation's ε₁ first rises through zero at 0.89 eV, but with an ε₂ of 30 that is too damped to count as a plasmon. The lowest zero that is sharp, or has little loss, is the plasmon at 12.00 eV.", "Up to 8 eV, the mean ε₂ of the transitions between bands has a local peak of 12 at 3.7 eV. For light polarised along c, the ε₂ of the transitions between bands is already over 1 at 0.3 eV, the lowest energy that is looked at, so no onset is given. A clear window, in which it stays under 1 just above the plasmon, is looked for only where the plasmon lies under 5 eV.", "At 633 nm, depending on the polarisation, it reflects 52% along a, 56% along b and 49% along c, a contrast of 6 points by the unrounded values.", "Between 0.5 and 5 eV, a small sphere of it in water absorbs with its most prominent peak at 2.37 eV, where its cross-section for each volume is 24 μm² per μm³ and ε is 0.75 + 6.6i for the polarisation that absorbs most. By 5 eV that cross-section has risen further, to 55. The sphere's plasmon needs ε₁ near −3.5 and a small ε₂.", "From 0.69 eV to 1.21 eV, ε₁ is negative for one polarisation and positive for another, and that is the widest of several such stretches. But to count as hyperbolic it has to be larger in size than ε₂ in both, and no such range is 0.05 eV wide. Within that stretch it comes nearest at 1.12 eV, where ε is 1.4 + 30i along a, −1.5 + 36i along b and −1.5 + 31i along c."]}, "run_times": {"this_property": ["r²SCAN single point with independent-particle optics (16 atoms, 210 k-points, 105-point k-mesh for the optics, 281 bands, k·p interpolation between the k-points): 1.8 min on 16 vCPUs (Intel Xeon)."]}}